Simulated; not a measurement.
{"formula": "Sr2(CN2)I2", "space_group": "C2/m", "property": "electric field gradients and quadrupole couplings", "method": {"name": "r²SCAN+rVV10", "program": "dft", "known_error": "In our tests on 74 crystals, 83 quadrupole couplings of various elements lay typically 10% from the measured ones, and within 25% four times in five, though small ones can be far off."}, "notes": ["The gradients are for atoms at rest. Vzz is the tensor's principal value of largest size. A coupling is the size of eQVzz/h, for the isotope's tabulated quadrupole moment Q (Stone, IAEA, INDC(NDS)-0833, 2021).", "Spin–orbit coupling is left out, which can move the gradients at and beside I. In our tests it moved some heavy elements' by next to nothing, and Bi's in Bi₂Se₃ by over half.", "The remaining notes are on the crystal's structure and ground state.", "The gap in r²SCAN+rVV10 is typically 20 to 30% too narrow, by our tests.", "With spin–orbit coupling a gap in r²SCAN+rVV10 is usually too narrow, so it needn't be nearer the real one than the gap without."], "values": {"sites": {"Sr": {"Vzz_1e21_V_per_m2": 3.9, "asymmetry": 0.62, "isotope": "87Sr", "quadrupole_coupling_size_MHz": 28.7, "highest_NQR_line_MHz": 4.63}, "C": {"Vzz_1e21_V_per_m2": -4.21, "asymmetry": 0.06}, "N": {"Vzz_1e21_V_per_m2": 1.37, "asymmetry": 0.35, "isotope": "14N", "quadrupole_coupling_size_MHz": 0.677, "highest_NQR_line_MHz": 0.566}, "I": {"Vzz_1e21_V_per_m2": 6.2, "asymmetry": 0.27, "Vzz_axis": "along a", "isotope": "127I", "quadrupole_coupling_size_MHz": 103, "highest_NQR_line_MHz": 30.5}}}, "structure": {"cell": {"a": 9.897, "b": 4.367, "c": 8.925, "beta": 95.8}, "sites": [["Sr", "4i", 0.3166, 0, 0.1774], ["C", "2a", 0, 0, 0], ["N", "4i", 0.1164, 0, 0.9626], ["I", "4i", 0.3705, 0, 0.6606]], "relaxed_in": "r²SCAN+rVV10", "starting_structure": "a calculated one from the Open Quantum Materials Database"}, "ground_state": {"method": "r²SCAN+rVV10", "program": "dft", "energy_above_hull_meV_per_atom": 0, "magnetic_order": "none"}, "notes_on_the_results": {"notes": ["By Löwdin's projections, I's p orbital along the axis of Vzz holds 1.76 electrons, and the two across it 1.80 each on average. These counts move charge from anions to cations, so they compare only between sites with like neighbours, and to about 0.03 electron. In our tests an imbalance of under 0.2 electron followed the gradient poorly."]}, "run_times": {"this_property": ["r²SCAN+rVV10 single point with electric field gradients (7 atoms, 225 k-points): 38 s on 4 vCPUs (Intel Xeon).", "r²SCAN+rVV10 single point (7 atoms, 225 k-points): 41 s on 4 vCPUs (Intel Xeon).", "Together these used 5.3 vCPU-minutes."]}}